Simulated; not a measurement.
{"material": "amorphous SiO₂/largely crystalline HfO₂ with an oxide layer of 75% Mg and 25% Ba", "family": "dipole layers between amorphous silica and largely crystalline hafnia", "design": {"dopant": "Mg", "codopant": "Ba", "share": 25}, "added_cations_1e14_per_cm2": {"Ba": 1.81, "Mg": 5.44}, "method": "Learned potentials made this structure. NEP89 quenched the two films, and PET-MAD relaxed them, and then, with every mass set to 25 u, melted the middle of the stack at 5000 K, held it at 3200 K for 4.5 ps, cooled it to 1400 K in 9 ps and then to 100 K, and relaxed it. r²SCAN at 500 eV (PAW, Γ point, dipole correction) then relaxed it for up to 12 steps, towards 0.12 eV/Å. Atoms tagged 0 stayed where the potentials put them, and those tagged 2 moved as one body. The undoped stacks' and crystalline oxides' values were calculated beforehand in the DFT code, with the same PAW files. A threshold shift is the vacuum step of a blank, which is the same stack with a layer of HfO₂, less this stack's.", "check_against_measurements": "This method missed its check: for six elements, differences between mean shifts were 0.32 V off, where 0.25 was allowed and predicting no change gives 0.44. That supports a large change's direction, and not its size. The other quantities are unchecked. No measured shift was compared for Ba.", "limits": "There is no silicon channel, gate metal or fixed charge, and the layer was put at the interface by hand. The potentials have no explicit long-range electrostatics. PET-MAD's energies favour large dipoles more than r²SCAN's do, so it probably exaggerates differences between layers. The slab's free faces can set its gap. The melt's height is fixed by an assumed volume for each oxide, which the added thickness mostly repeats.", "note": "This is one small glass. Its step scatters from glass to glass by 0.6 to 1.2 V, depending on the layer, so only the mean of many is a prediction. A state's shares are as the DFT code divides it among the atoms, and another division would give other shares.", "zero_of_the_shifts": "The blank only adds HfO₂ to HfO₂, which should shift nothing, yet its vacuum step lies 0.26 ± 0.05 V from that of the stack with no layer, for an unknown cause. So the zero of these shifts is unsure by about that much, and those from the blank were mostly more negative than the measured ones.", "threshold_shift_of_all_cells_V": {"mean": -0.705, "standard_error": 0.079, "cells": 128, "mean_from_the_stack_with_no_layer": -0.441}, "r2SCAN": {"vacuum_step_hafnia_less_silica_eV": -0.885, "slab_gap_eV": 3.807, "highest_filled_state_shares": {"O": 0.94, "Si": 0.02, "Hf": 0.03, "Mg": 0.01, "Ba": 0.0}, "lowest_empty_state_shares": {"O": 0.4, "Si": 0.0, "Hf": 0.6, "Mg": 0.0, "Ba": 0.0}, "threshold_shift_V": -0.664, "largest_force_left_eV_per_angstrom": 0.097, "dopants": {"Ba": {"effective_coordination_number": 4.63, "oxygen_bond_angstrom": 2.64, "share_of_its_oxygens_on_Si": 0.9, "share_of_its_oxygens_on_Hf": 0.2}, "Mg": {"effective_coordination_number": 3.81, "oxygen_bond_angstrom": 1.987, "share_of_its_oxygens_on_Si": 0.83, "share_of_its_oxygens_on_Hf": 0.22}}, "Si_O_Si_bridges": 38, "oxygens_on_one_Si": 20, "O_O_bonds": 0}, "structure_from_the_learned_potentials": {"cell_angstrom": [10.5, 10.5, 28.0], "elements": "O O Si O O O O O O O Si O O O Si Si O O Si Si O O Si Si O O Si O Si Si O Si Si Si Si Si O Si Si O Si O Si O O O O O Si O O O O O O Si O O O O O O O Si O O Si O O O O O Hf O O Hf O O O O O Hf Hf Hf O Hf O O O O Hf O O O Hf O O Hf Hf O O O O O O O Hf O O O Hf Hf Hf O O O O O O O O Hf O O O Hf Hf Hf O Hf O Hf O O Hf O O O O Hf Hf Hf O O Mg O Ba O O Mg O Mg Mg Mg O Ba O O O Mg", "tags": "0101110100101101000010010111110001110000000001010000111101111101111110002112122122111122222122111122112112122111211221212211211212222112112212211111111111111111", "positions_angstrom": [[8.918, 8.432, 8.222], [8.686, 7.553, 19.053], [9.775, 1.052, 6.988], [9.342, 8.64, 10.824], [8.118, 6.563, 9.898], [5.638, 0.678, 10.86], [4.837, 8.443, 7.82], [10.36, 5.338, 10.506], [6.283, 1.078, 8.436], [0.777, 1.049, 6.401], [4.994, 7.158, 14.182], [5.702, 6.305, 5.391], [0.724, 0.112, 10.663], [4.764, 6.77, 9.812], [7.134, 6.383, 6.264], [5.458, 2.639, 13.818], [3.78, 4.45, 5.136], [2.109, 9.531, 5.276], [1.842, 8.138, 6.117], [5.511, 2.351, 7.79], [3.964, 6.629, 13.057], [2.535, 3.349, 7.09], [4.111, 5.93, 5.787], [9.82, 0.999, 10.245], [6.579, 3.515, 7.567], [7.943, 4.397, 11.248], [2.245, 0.519, 10.276], [3.111, 0.961, 11.598], [8.786, 5.086, 10.09], [8.327, 8.196, 9.703], [4.159, 5.885, 7.411], [8.142, 3.76, 7.289], [2.794, 3.078, 8.659], [3.111, 9.223, 15.68], [1.5, 5.147, 10.857], [8.095, 7.224, 14.265], [8.94, 2.442, 6.689], [2.239, 0.499, 5.974], [9.228, 8.556, 6.631], [8.087, 7.658, 5.862], [5.133, 6.892, 8.254], [8.111, 5.044, 6.264], [3.501, 2.99, 5.826], [4.367, 2.756, 8.859], [4.866, 2.257, 6.316], [9.968, 2.183, 11.323], [2.849, 6.98, 5.468], [8.198, 0.722, 10.384], [3.508, 9.333, 8.149], [3.264, 0.193, 7.255], [6.653, 6.576, 7.806], [2.259, 8.384, 7.686], [4.923, 6.061, 15.373], [1.831, 6.748, 11.04], [4.379, 9.211, 12.189], [4.588, 0.258, 12.041], [0.204, 7.961, 6.174], [2.313, 4.339, 9.617], [6.927, 9.111, 9.668], [4.572, 3.697, 13.029], [10.489, 9.894, 17.341], [2.308, 0.006, 15.15], [8.663, 4.085, 8.8], [6.774, 0.232, 9.801], [3.166, 9.774, 9.675], [9.387, 6.848, 13.302], [3.688, 3.012, 15.991], [2.081, 1.751, 9.237], [6.542, 7.132, 13.619], [9.102, 10.183, 6.379], [2.8, 1.732, 5.043], [9.939, 0.973, 8.608], [10.429, 7.714, 22.53], [5.194, 9.514, 19.319], [0.114, 1.917, 17.211], [6.928, 2.466, 22.532], [1.594, 4.727, 18.736], [1.682, 3.759, 22.904], [3.429, 0.991, 21.143], [6.707, 7.168, 17.618], [10.427, 8.965, 20.946], [3.429, 2.465, 22.53], [8.872, 0.706, 17.479], [10.445, 8.526, 18.829], [8.293, 5.962, 15.382], [8.584, 6.054, 17.59], [8.679, 1.32, 22.957], [3.429, 6.242, 21.145], [6.93, 6.241, 21.144], [8.677, 9.009, 22.904], [8.679, 5.128, 21.432], [8.692, 10.095, 19.311], [10.43, 6.243, 21.141], [1.678, 1.318, 22.955], [1.688, 0.698, 17.58], [8.091, 8.661, 14.941], [3.397, 9.769, 17.233], [10.422, 3.434, 18.642], [3.429, 7.715, 22.532], [5.178, 1.319, 22.956], [1.644, 7.525, 18.981], [2.248, 7.9, 15.88], [10.428, 0.992, 21.144], [1.522, 5.49, 15.289], [5.194, 2.69, 15.45], [5.179, 6.569, 22.956], [5.274, 5.788, 17.309], [6.928, 8.964, 20.948], [10.428, 3.716, 20.95], [3.791, 6.961, 17.886], [7.045, 8.853, 18.813], [8.171, 3.57, 15.469], [6.93, 7.714, 22.531], [7.049, 3.013, 13.701], [1.691, 2.188, 19.119], [5.175, 3.759, 22.905], [8.675, 3.761, 22.906], [5.17, 2.307, 18.975], [6.929, 0.992, 21.145], [5.153, 1.064, 13.372], [8.681, 6.568, 22.957], [5.179, 10.378, 21.432], [8.7, 4.836, 19.284], [8.155, 1.698, 15.909], [3.428, 3.715, 20.947], [3.387, 3.278, 18.866], [6.806, 3.35, 18.945], [1.678, 10.379, 21.429], [5.224, 4.898, 19.267], [5.178, 5.129, 21.432], [5.178, 9.009, 22.905], [8.677, 10.38, 21.432], [6.928, 3.714, 20.949], [10.373, 6.948, 17.28], [3.362, 8.65, 18.902], [1.677, 9.009, 22.903], [4.649, 8.694, 14.996], [9.602, 4.306, 16.939], [3.429, 8.963, 20.947], [10.429, 2.465, 22.532], [1.808, 6.31, 17.037], [1.678, 5.129, 21.432], [1.678, 6.568, 22.957], [8.523, 2.256, 18.76], [6.532, 9.609, 15.441], [3.23, 1.968, 17.139], [5.445, 4.59, 10.925], [1.712, 4.409, 12.258], [7.151, 10.053, 17.224], [10.289, 5.467, 14.488], [2.683, 3.189, 14.81], [2.928, 4.903, 13.768], [8.648, 3.114, 12.435], [3.66, 7.622, 11.322], [1.75, 10.057, 19.284], [1.171, 1.801, 13.461], [9.587, 3.666, 14.089], [3.745, 4.316, 17.04], [6.928, 4.409, 17.17], [10.386, 7.308, 11.639]]}, "structure_after_r2SCAN": {"cell_angstrom": [10.5, 10.5, 28.0], "elements": "O O Si O O O O O O O Si O O O Si Si O O Si Si O O Si Si O O Si O Si Si O Si Si Si Si Si O Si Si O Si O Si O O O O O Si O O O O O O Si O O O O O O O Si O O Si O O O O O Hf O O Hf O O O O O Hf Hf Hf O Hf O O O O Hf O O O Hf O O Hf Hf O O O O O O O Hf O O O Hf Hf Hf O O O O O O O O Hf O O O Hf Hf Hf O Hf O Hf O O Hf O O O O Hf Hf Hf O O Mg O Ba O O Mg O Mg Mg Mg O Ba O O O Mg", "tags": "0101110100101101000010010111110001110000000001010000111101111101111110002112122122111122222122111122112112122111211221212211211212222112112212211111111111111111", "positions_angstrom": [[8.918, 8.432, 8.222], [8.978, 6.767, 18.783], [9.775, 1.052, 6.988], [9.331, 8.61, 10.842], [8.133, 6.524, 9.912], [5.579, 0.55, 10.797], [4.837, 8.443, 7.82], [10.437, 5.359, 10.349], [6.283, 1.078, 8.436], [0.777, 1.049, 6.401], [5.267, 6.523, 13.99], [5.702, 6.305, 5.391], [0.76, -0.089, 10.547], [4.806, 6.712, 9.801], [7.134, 6.383, 6.264], [5.653, 2.277, 13.652], [3.78, 4.45, 5.136], [2.109, 9.531, 5.276], [1.842, 8.138, 6.117], [5.511, 2.351, 7.79], [4.224, 6.165, 12.812], [2.535, 3.349, 7.09], [4.111, 5.93, 5.787], [9.857, 0.836, 10.216], [6.579, 3.515, 7.567], [8.13, 4.319, 11.276], [2.256, 0.476, 10.268], [3.082, 0.811, 11.646], [8.856, 5.067, 10.083], [8.329, 8.159, 9.701], [4.159, 5.885, 7.411], [8.142, 3.76, 7.289], [2.794, 3.078, 8.659], [3.42, 8.508, 15.487], [1.528, 5.142, 10.8], [8.355, 6.576, 14.105], [8.94, 2.442, 6.689], [2.239, 0.499, 5.974], [9.228, 8.556, 6.631], [8.087, 7.658, 5.862], [5.133, 6.892, 8.254], [8.111, 5.044, 6.264], [3.501, 2.99, 5.826], [4.367, 2.756, 8.859], [4.866, 2.257, 6.316], [10.139, 1.982, 11.279], [2.849, 6.98, 5.468], [8.192, 0.697, 10.383], [3.508, 9.333, 8.149], [3.264, 0.193, 7.255], [6.653, 6.576, 7.806], [2.259, 8.384, 7.686], [5.118, 5.382, 15.121], [1.88, 6.724, 11.014], [4.334, 9.015, 12.125], [4.565, 0.054, 11.984], [0.204, 7.961, 6.174], [2.354, 4.347, 9.601], [6.94, 9.071, 9.649], [4.79, 3.323, 12.814], [10.779, 9.111, 17.029], [2.489, -0.754, 15.028], [8.663, 4.085, 8.8], [6.767, 0.189, 9.777], [3.209, 9.783, 9.654], [9.639, 6.331, 13.102], [3.793, 2.415, 15.703], [2.093, 1.758, 9.287], [6.805, 6.458, 13.414], [9.102, 10.183, 6.379], [2.8, 1.732, 5.043], [9.939, 0.973, 8.608], [10.734, 6.817, 22.237], [5.505, 8.736, 19.063], [0.424, 1.14, 16.885], [7.234, 1.569, 22.239], [1.868, 3.919, 18.634], [1.987, 2.862, 22.611], [3.734, 0.094, 20.85], [6.97, 6.377, 17.385], [10.733, 8.068, 20.653], [3.734, 1.567, 22.237], [9.172, -0.08, 17.162], [10.757, 7.72, 18.525], [8.512, 5.317, 15.195], [8.897, 5.292, 17.353], [8.984, 0.423, 22.664], [3.734, 5.344, 20.852], [7.235, 5.344, 20.851], [8.983, 8.112, 22.611], [8.985, 4.231, 21.139], [9.017, 9.279, 19.001], [10.735, 5.346, 20.848], [1.983, 0.421, 22.662], [1.983, -0.107, 17.271], [8.319, 8.044, 14.717], [3.801, 9.086, 16.99], [10.712, 2.619, 18.394], [3.734, 6.818, 22.238], [5.484, 0.421, 22.663], [1.974, 6.73, 18.694], [2.622, 7.162, 15.749], [10.734, 0.095, 20.851], [1.802, 4.831, 15.046], [5.362, 2.354, 15.269], [5.485, 5.671, 22.663], [5.576, 4.988, 17.028], [7.233, 8.067, 20.655], [10.733, 2.818, 20.657], [4.167, 6.183, 17.691], [7.341, 8.074, 18.524], [8.526, 2.908, 15.276], [7.236, 6.816, 22.238], [7.25, 2.576, 13.546], [1.991, 1.354, 18.828], [5.48, 2.862, 22.612], [8.981, 2.864, 22.613], [5.446, 1.487, 18.607], [7.234, 0.094, 20.852], [5.264, 0.711, 13.311], [8.987, 5.671, 22.664], [5.484, 9.481, 21.138], [8.998, 4.004, 19.019], [8.511, 0.973, 15.562], [3.734, 2.818, 20.653], [3.657, 2.472, 18.584], [7.084, 2.516, 18.649], [1.983, 9.482, 21.136], [5.513, 4.037, 18.955], [5.484, 4.232, 21.139], [5.484, 8.112, 22.612], [8.983, 9.483, 21.138], [7.234, 2.816, 20.655], [10.694, 6.156, 17.061], [3.678, 7.878, 18.612], [1.982, 8.112, 22.609], [4.945, 8.049, 14.765], [9.93, 3.539, 16.715], [3.734, 8.066, 20.654], [10.734, 1.568, 22.239], [2.155, 5.51, 16.832], [1.983, 4.232, 21.139], [1.983, 5.671, 22.664], [8.818, 1.438, 18.458], [6.778, 9.025, 15.192], [3.448, 1.278, 16.784], [5.657, 4.58, 10.895], [1.628, 4.414, 12.228], [7.41, 9.351, 16.978], [10.81, 4.827, 13.817], [2.845, 2.504, 14.459], [3.155, 4.348, 13.563], [8.744, 2.828, 12.254], [3.724, 7.415, 11.318], [2.039, 9.232, 18.976], [1.037, 1.021, 13.591], [9.858, 3.104, 13.858], [3.782, 3.696, 16.795], [7.253, 3.645, 16.916], [10.458, 7.254, 11.555]]}, "run_times": ["melt and quench of 2 cells with the learned potential PET-MAD, 64 runs (160 atoms): 1,922 to 4,741 s each on 4 vCPUs (AMD EPYC, Intel Xeon).", "r²SCAN relaxation, 128 runs (160 atoms): 96 to 1,049 s each on 16 vCPUs (AMD EPYC, Intel Xeon).", "HSE06 single point, 4 runs (160 atoms): 416 to 700 s each on 16 vCPUs (AMD EPYC, Intel Xeon)."]}